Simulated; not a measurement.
{"formula": "TlSO3F", "space_group": "Pnma", "property": "band gap under pressure", "method": {"name": "r²SCAN, from cells of slightly less and more volume with the shape and atoms relaxed, at 0 K", "program": "dft", "known_error": "In our tests of r²SCAN on nine mostly stiff crystals without moments, the gap's dE/d ln V was on average 1.0 eV from the measured one and its dE/dP 7 meV per GPa, though a soft crystal's error per GPa can be many times that."}, "notes": ["The slopes leave out spin–orbit coupling, which can change them.", "The remaining notes are on the crystal's structure and ground state.", "The gap in r²SCAN is typically 20 to 30% too narrow, by our tests.", "With spin–orbit coupling a gap in r²SCAN is usually too narrow, so it needn't be nearer the real one than the gap without."], "caution": "Some of these results are doubtful; see the notes after them.", "values": {"gap_slope_with_pressure_meV_per_GPa": null, "gap_slope_with_log_volume_eV": null, "least_direct_gap_slope_with_log_volume_eV": null, "hydrostatic_bulk_modulus_GPa": 23.0}, "structure": {"cell": {"a": 5.222, "b": 5.533, "c": 13.461}, "sites": [["Tl", "4c", 0.0462, 0.25, 0.133], ["S", "4c", 0.4187, 0.25, 0.8722], ["O", "4c", 0.164, 0.25, 0.9151], ["O", "8d", 0.0097, 0.5284, 0.3228], ["F", "4c", 0.1006, 0.25, 0.5311]], "relaxed_in": "r²SCAN", "starting_structure": "a calculated one from the Materials Project"}, "ground_state": {"method": "r²SCAN", "program": "dft", "energy_above_hull_meV_per_atom": 0, "band_gap_eV": 5.28, "band_gap_with_spin_orbit_eV": 4.99, "magnetic_order": "none"}, "notes_on_the_results": {"notes": ["With 2% less and more volume (steps of 0.02 in ln V), and the shape and atoms relaxed, the pressure changes by +0.49 and −0.43 GPa, which is a bulk modulus of 23.0 GPa. Each 1% of volume changes a by 0.42%, b by 0.12% and c by 0.46%.", "The r²SCAN gap changes by +12 meV when squeezed and by −22 meV when stretched. Those make no single slope. The squeezed side alone gives a dE/d ln V of −0.58 eV and the stretched side −1.08, and neither counts as a result.", "The least direct gap changes by +17 meV when squeezed and by −32 meV when stretched. Those make no single slope. The squeezed side alone gives a dE/d ln V of −0.86 eV and the stretched side −1.58, and neither counts as a result."]}, "run_times": {"this_property": ["r²SCAN relaxation in a fixed cell, 6 runs (24 atoms, 100 k-points): from 11 s (1 step) to 30 s (6 steps) on 16 vCPUs (AMD EPYC), summing to 2.0 min.", "r²SCAN single point with band energies, 3 runs (24 atoms, 24 k-points): from 8 s (bands at 34 k-points) to 9 s (bands at 35 k-points) on 16 vCPUs (AMD EPYC), summing to 26 s.", "Together these used 38 vCPU-minutes."]}}